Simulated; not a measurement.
{"property": "formation energy and charge levels of a defect in a 2D semiconductor or insulator", "host": "monolayer InSe (GaSe type)", "formula": "InSe", "defect": "Rh on a site of In", "symbol": "Rh_In", "series": ["Atoms on a site of In, in monolayer InSe, with what is put in changing", "Monolayers with Rh on the site of a cation, with the host changing"], "method": "Plane-wave PAW DFT in our DFT code, on a free-standing monolayer that repeats only in its plane, with no symmetry and no vibrations. r²SCAN+rVV10 made 91 rough relaxations in a cell of 36 sites at one k-point, from different sites, remade bonds, random moves and net spins, and from the lowest neutral shapes among 120 relaxations in a learned potential. The search had no starts from the learned potential PET-MAD. In 3,051 other cases its starts gave a neutral form over 0.1 eV (4% of a typical gap) below the other first starts' in 1.0%, and such a form of another defect in 2.4%. That test covered only neutral states. r²SCAN+rVV10 relaxed the lowest few at each charge in the main cell of 144 sites at Γ, and HSE06, which has no dispersion here, relaxed the lowest few of those, and each charge's shape at the next. r²SCAN+rVV10 also tried HSE06's lowest. rev-vdW-DF2 relaxed only r²SCAN+rVV10's lowest, or failing that HSE06's. Each of these three functionals has its own lattice, which is held. Forces were brought under 0.025 eV/Å. The charges from −2 to +2 were tried. The screened hybrid is a single point on HSE06's structure. It is r²SCAN with a share of exact exchange that follows the sheet's calculated screening, from 14% at short range to 100% at long range. Spin–orbit coupling is only in the values that name it, which are single points with any moment along the normal. Each listed charge's lowest state in the main cell was tested by our DFT code's search for lower electronic states. A charged cell is corrected to a lone defect by our own form of the dielectric-slab correction (after Komsa and others, Phys. Rev. X 4, 031044), with r²SCAN+rVV10's static polarisabilities and the far atoms' potentials.", "lab_check_and_known_error": "This kind missed its lab check for levels, sites and ionisation energies, and passed it for the type of doping. The levels were measured by tunnelling in Mo and W dichalcogenides on substrates, while these sheets are free, and are themselves uncertain by 0.1 to 0.35 eV. With spin–orbit shifts added, HSE06's one-electron levels missed 21 measured depths by 0.30 eV on average (14% of the gap, against a mark of 10%), mostly by being shallower, and ordered 87% of clearly different pairs rightly. Its charge transition levels missed 12 by 0.29 eV (15%), the screened hybrid's by 0.27 (14%), and both ordered only 55% rightly. HSE06 had the measured type of doping in 24 of 26 cases, and the site, shape or spin in 10 of 14, some of them measured on thicker crystals, and two hosts' ionisation energies missed by 3% on average. Before doubtful measurements were set aside those were 25 of 29, 10 of 15 and, for three hosts, 6%. No formation energy was checked against a measurement. In r²SCAN+rVV10, and mostly in Mo and W dichalcogenides, a cell about twice as large moved formation energies and levels by 0.02 eV on average (under 1% of the mean energy or gap), though a shallow carrier's can move by 0.2. In that functional VASP repeated 49 formation energies to 0.02 eV on average (0.7% of their mean size), and 99 levels to under 0.01 eV (0.3% of the gap). In 59 cases from across this kind, a search with three times the starts found an HSE06 state that was over 0.1 eV lower (4% of a typical gap) at 10 of 195 charges, by up to 0.85 eV, though at none in a Mo or W dichalcogenide.", "definitions": "A defect counts as named while its guests stay near their sites and no other atom leaves its own by most of a bond. Other defects of the same atoms, such as swaps, weren't searched in full. Charge transition levels are thermodynamic, between the lowest shapes and spins found at each charge, and include the weakly screened energy of charging a sheet in vacuum. Of the band gaps, only the screened hybrid's and G₀W₀'s have that energy too, so a level just beyond another method's edge (a negative depth) can be inside a free sheet's gap. The screened hybrid's depths can be a few tenths of an eV too large, as its gap is mostly wider than G₀W₀'s and lacks spin–orbit coupling. A substrate or a dielectric would narrow the gap, and make donors and acceptors shallower. A carrier spreads over the cell if its mean weight on the outer half of the atoms is over 60% of that on all. A charge that is only such a carrier isn't counted, and a method that doesn't hold a charge has no value for its levels. A defect that is positive at mid-gap acts as a donor, and one that is negative as an acceptor, while a neutral one may still be a deep trap. There two charges are given where a level lies within 0.1 eV, and a neutral defect's spread carrier counts as given up. The screening length is 2π times the in-plane polarisability. One-electron levels are Kohn–Sham eigenvalues above that method's valence band, aligned by the far atoms with no charge correction. They're among the ten bands on either side of the last filled one, less those that spread over the cell. Without spin or spin–orbit coupling each holds two electrons. HSE06's solid reservoirs have r²SCAN+rVV10's cells, which are scaled to its own minimum unless they hold layers, chains or molecules. In a limit that is rich in one of the host's elements, the monolayer sets the other's, and no further compound is considered. A method in which the monolayer is unstable against its elements has no such limits. Heights count from the bent sheet, and nearest atoms are in Å from the defect's middle, with z along the normal. Moments are Hirshfeld's. A small v is a vacancy.", "notes": ["HSE06 suits metals poorly, so its formation energies that rest on metallic Rh are less sure, though the levels don't rest on that. In HSE06, r²SCAN+rVV10 and rev-vdW-DF2 that metal has a cohesion of about 4.4, 5.8 and 6.1 eV an atom.", "Rh_In(-1) has another spin within 0.05 eV in HSE06, so its spin is undecided.", "Rh_In(-2) is counted, in r²SCAN+rVV10 and the runs that start from it, with a net spin of 0 μB and another shape. There: One Rh lies 0.25 Å outwards and 0.49 Å sideways from a site of In, with 3 Se at 2.37, 2.50 and 2.63 Å and 2 In at 2.55 and 2.68 Å. Of the host's atoms, these have drawn apart: In–Se from 2.64 to 3.18 Å. The sheet bends by 0.1 Å across the cell.", "In HSE06 the level to the charge +2 lies well inside the valence band, and isn't listed.", "In HSE06 the charge +1 is stable over less than 0.15 eV, which is within the method's error."], "host_values": {"lattice_constants_Å": {"HSE06": [4.039], "r²SCAN+rVV10": [4.007], "rev-vdW-DF2": [4.049]}, "bonds_in_HSE06_Å": {"In–Se": [2.65], "In–In": [2.8]}, "band_gap_eV": {"HSE06": 2.27, "screened hybrid": 3.18, "r²SCAN+rVV10": 2.07, "rev-vdW-DF2": 1.46, "r²SCAN+rVV10 with spin–orbit coupling": 2.05, "G₀W₀ from r²SCAN, on HSE06's structure": 3.02}, "valence_band_from_the_vacuum_eV": {"HSE06": -6.43, "screened hybrid": -6.95, "r²SCAN+rVV10": -6.27, "rev-vdW-DF2": -6.16, "r²SCAN+rVV10 with spin–orbit coupling": -6.24}, "static_screening_length_in_r²SCAN+rVV10_Å": 40.1, "carriers_trapped_by_the_perfect_sheet": {"about": "In the same cells and methods, the sheet with no defect was searched for a pair of holes or of electrons that traps itself, from joined atoms and broken bonds, and in HSE06 for a single carrier, from a few distortions. A positive depth means that they are lower trapped than in the band, and a negative one that the state is metastable. No barrier to trapping was calculated, and none of this was checked against a measurement.", "states": [{"carriers": "a hole", "structure_in_HSE06": "No bond is made or broken. The largest moment is 0.09 μB, on Se.", "transition": "(+1/0)", "above_the_valence_band_eV": {"HSE06": -0.24, "screened hybrid": 0.2}}, {"carriers": "two holes", "structure_in_HSE06": "One In lies 1.09 Å outwards from a site of In, with 3 Se at 2.52 Å. One In lies 1.09 Å outwards from a site of In, with 3 Se at 2.52 Å. Those two sites are 2.80 Å apart, one above the other.", "transition": "(+2/0)", "above_the_valence_band_eV": {"HSE06": -0.41, "screened hybrid": -0.05, "r²SCAN+rVV10": -0.74}}]}, "formation_energy_eV_per_formula_unit": {"HSE06": -1.29, "r²SCAN+rVV10": -1.2, "rev-vdW-DF2": -0.89}}, "formation_energy_when_neutral_eV": {"from fcc Rh and solid In (I4/mmm)": {"HSE06": 1.86, "r²SCAN+rVV10": 2.4, "rev-vdW-DF2": 2.28}, "on the two limits": "They are lower bounds, since a guest's own compounds with the host's elements may form first, which can raise them by several eV.", "In-rich, with Rh from fcc Rh": {"HSE06": 1.86, "r²SCAN+rVV10": 2.4, "rev-vdW-DF2": 2.28}, "Se-rich, with Rh from fcc Rh": {"HSE06": 0.57, "r²SCAN+rVV10": 1.2, "rev-vdW-DF2": 1.39}}, "charge_with_the_Fermi_level_at_mid_gap": {"HSE06": "0", "screened hybrid": "0", "r²SCAN+rVV10": "0", "rev-vdW-DF2": "0"}, "charges_stable_within_the_gap": {"HSE06": [1, 0, -1], "screened hybrid": [1, 0, -1]}, "charge_transition_levels": [{"transition": "(+1/0)", "from_the_vacuum_eV": {"HSE06": -6.31, "screened hybrid": -6.42, "r²SCAN+rVV10": -6.17, "rev-vdW-DF2": -6.01, "r²SCAN+rVV10 with spin–orbit coupling": -6.16}, "above_the_valence_band_eV": {"HSE06": 0.12, "screened hybrid": 0.52, "r²SCAN+rVV10": 0.1, "rev-vdW-DF2": 0.15, "r²SCAN+rVV10 with spin–orbit coupling": 0.08}, "below_the_conduction_band_eV": {"HSE06": 2.14, "screened hybrid": 2.65, "r²SCAN+rVV10": 1.97, "rev-vdW-DF2": 1.32, "r²SCAN+rVV10 with spin–orbit coupling": 1.97}}, {"transition": "(0/-1)", "from_the_vacuum_eV": {"HSE06": -4.76, "screened hybrid": -4.79, "r²SCAN+rVV10": -4.73, "rev-vdW-DF2": -4.84, "r²SCAN+rVV10 with spin–orbit coupling": -4.72}, "above_the_valence_band_eV": {"HSE06": 1.67, "screened hybrid": 2.15, "r²SCAN+rVV10": 1.54, "rev-vdW-DF2": 1.32, "r²SCAN+rVV10 with spin–orbit coupling": 1.52}, "below_the_conduction_band_eV": {"HSE06": 0.6, "screened hybrid": 1.03, "r²SCAN+rVV10": 0.53, "rev-vdW-DF2": 0.15, "r²SCAN+rVV10 with spin–orbit coupling": 0.53}}, {"transition": "(-1/-2)", "caution": "Some of these results are doubtful; see the notes after them.", "from_the_vacuum_eV": {"HSE06": -3.53, "screened hybrid": -3.59, "r²SCAN+rVV10": -3.58, "rev-vdW-DF2": -3.82, "r²SCAN+rVV10 with spin–orbit coupling": -3.58}, "above_the_valence_band_eV": {"HSE06": 2.91, "screened hybrid": 3.35, "r²SCAN+rVV10": 2.69, "rev-vdW-DF2": 2.34, "r²SCAN+rVV10 with spin–orbit coupling": 2.66}, "below_the_conduction_band_eV": {"HSE06": -0.64, "screened hybrid": -0.18, "r²SCAN+rVV10": -0.62, "rev-vdW-DF2": -0.87, "r²SCAN+rVV10 with spin–orbit coupling": -0.61}, "notes_on_the_results": {"caution": ["At the charge -2, r²SCAN+rVV10 has another shape or spin than HSE06, and rev-vdW-DF2 starts from that."]}}], "agreement_of_the_methods": "HSE06, r²SCAN+rVV10 and rev-vdW-DF2 agree on the sign of the formation energy from the elements, and span 0.54 eV, or 22% of the largest. HSE06, screened hybrid, r²SCAN+rVV10 and rev-vdW-DF2 agree on its charge at mid-gap. From the vacuum, the 4 functionals' (+1/0) levels span 0.41 eV, or 18% of HSE06's gap. From the vacuum, the 4 functionals' (0/-1) levels span 0.11 eV, or 5% of HSE06's gap. From the vacuum, the 4 functionals' (-1/-2) levels span 0.29 eV, or 13% of HSE06's gap.", "states": [{"charge": 1, "method": "HSE06", "net_spin_μB": 1, "structure": "One Rh lies 0.16 Å outwards and 0.18 Å sideways from a site of In, with 3 Se at 2.35 and 2.37 (×2) Å and 1 In at 2.72 Å.", "largest_moments_μB": ["Rh 0.60", "Se 0.11", "Se 0.11"], "Bader_charges_e": ["Rh +0.08"], "one_electron_levels_in_the_gap_eV": {"HSE06": ["0.96: up, empty, 48% on Se, 40% on Rh, 12% on In", "1.54: up, empty, 48% on Se, 29% on In, 23% on Rh", "1.12: down, empty, 47% on Rh, 39% on Se, 14% on In", "1.16: down, empty, 44% on Rh, 44% on Se, 13% on In", "1.63: down, empty, 46% on Se, 29% on In, 25% on Rh"], "r²SCAN+rVV10 with spin–orbit coupling": ["0.52: empty", "0.64: empty", "0.67: empty", "1.21: empty", "1.30: empty"]}, "charge_correction_eV": 0.68, "nearest_atoms": ["Rh 0.00 0.00 1.54", "Se 1.91 -1.11 2.36", "Se -1.75 -1.34 2.41", "Se 0.28 2.18 2.42", "In 0.16 -0.10 -1.17", "In -1.90 3.42 1.36", "In -3.92 -0.07 1.36", "In 4.19 0.01 1.33", "In 2.08 -3.64 1.33"], "next_states_found": [{"higher_by_eV": {"HSE06": 0.14}, "net_spin_μB": 1, "structure": "One In lies 1.40 Å inwards and 1.22 Å sideways from a site of In, with 1 Rh at 2.45 Å and 2 Se at 2.56 Å. From it, that site's other neighbours are 2 Se at 3.46 and 3.51 Å. One Rh lies 1.40 Å inwards and 1.23 Å sideways from a site of In, with 1 In at 2.45 Å and 4 Se at 2.50 (×2) and 2.55 (×2) Å. Around a taken site of In, Se–Se has closed from 4.04 to 3.24 Å. A site of In is empty, and around it Se–Se is 3.24, 3.94 and 3.98 Å, against 4.04 Å in the perfect sheet. Those two sites are 2.80 Å apart, one above the other."}, {"higher_by_eV": {"HSE06": 0.31}, "net_spin_μB": 3, "structure": "One Rh lies 0.20 Å outwards and 0.07 Å sideways from a site of In, with 3 Se at 2.40 and 2.42 (×2) Å and 1 In at 2.66 Å."}]}, {"charge": 0, "method": "HSE06", "net_spin_μB": 2, "structure": "One Rh lies 0.19 Å outwards from a site of In, with 3 Se at 2.44 Å and 1 In at 2.66 Å.", "largest_moments_μB": ["Rh 1.35", "Se 0.15", "Se 0.15", "Se 0.15"], "Bader_charges_e": ["Rh +0.10"], "one_electron_levels_in_the_gap_eV": {"HSE06": ["0.02 (×4): up, filled, 63% on Se, 25% on In, 12% on Rh", "1.75: up, empty, 47% on Se, 29% on In, 24% on Rh", "0.04 (×2): down, filled, 63% on Se, 33% on In", "1.93 (×2): down, empty, 52% on Rh, 33% on Se, 16% on In", "2.05: down, empty, 43% on Se, 29% on In, 28% on Rh"], "r²SCAN+rVV10 with spin–orbit coupling": ["0.03 (×2): filled", "0.10 (×2): filled", "0.31 (×2): filled", "1.33: empty", "1.37: empty", "1.40: empty", "1.68: empty"]}, "nearest_atoms": ["Rh 0.00 0.00 1.63", "In 0.00 0.00 -1.03", "Se 1.98 -1.14 2.48", "Se -1.98 -1.14 2.48", "Se 0.00 2.29 2.49", "In 2.07 3.52 1.41", "In -2.07 3.52 1.41", "In -2.01 -3.55 1.40", "In 2.01 -3.55 1.40", "In -4.09 0.04 1.41", "In 4.08 0.04 1.40"], "next_states_found": [{"higher_by_eV": {"HSE06": 0.13}, "net_spin_μB": 0, "structure": "One Rh lies 0.33 Å outwards and 0.34 Å sideways from a site of In, with 3 Se at 2.37 and 2.39 (×2) Å and 1 In at 2.62 Å."}]}, {"charge": -1, "method": "HSE06", "net_spin_μB": 1, "structure": "One Rh lies 0.34 Å outwards and 0.30 Å sideways from a site of In, with 3 Se at 2.42 (×2) and 2.52 Å and 1 In at 2.57 Å.", "largest_moments_μB": ["Rh 0.74", "Se 0.10"], "Bader_charges_e": ["Rh -0.04"], "one_electron_levels_in_the_gap_eV": {"HSE06": ["0.04: up, filled, 63% on Se, 35% on In", "0.26: up, filled, 59% on Se, 32% on In, 9% on Rh", "0.29: up, filled, 55% on Se, 28% on In, 17% on Rh", "0.59: up, filled, 43% on Rh, 43% on Se, 14% on In", "0.81: up, filled, 51% on Se, 36% on Rh, 12% on In", "0.06: down, filled, 62% on Se, 34% on In", "0.33: down, filled, 54% on Se, 29% on In, 17% on Rh", "0.37: down, filled, 48% on Se, 27% on Rh, 24% on In", "0.73: down, filled, 47% on Rh, 39% on Se, 14% on In"], "r²SCAN+rVV10 with spin–orbit coupling": ["0.02 (×3): filled", "0.07 (×2): filled", "0.35: filled", "0.44: filled", "0.48: filled", "0.58: filled", "0.91: filled", "1.03 (×2): filled", "1.98: empty"]}, "charge_correction_eV": 0.67, "nearest_atoms": ["Rh 0.00 0.00 1.85", "In 0.18 -0.11 -0.72", "Se -1.77 -1.51 2.51", "Se 0.42 2.29 2.52", "Se 2.10 -1.21 2.56", "In -1.71 3.34 1.44", "In -3.75 -0.19 1.44", "In 4.22 -0.12 1.51", "In 2.21 -3.60 1.51"], "next_states_found": [{"higher_by_eV": {"HSE06": 0.04}, "net_spin_μB": 3, "structure": "One Rh lies 0.16 Å outwards from a site of In, with 3 Se at 2.51 Å and 1 In at 2.69 Å."}]}, {"charge": -2, "method": "HSE06", "net_spin_μB": 2, "structure": "One Rh lies 0.19 Å outwards and 0.29 Å sideways from a site of In, with 3 Se at 2.55 Å and 1 In at 2.63 Å.", "largest_moments_μB": ["Rh 1.41", "Se 0.10", "Se 0.10", "In 0.07", "Se 0.06"], "Bader_charges_e": ["Rh +0.00"], "one_electron_levels_in_the_gap_eV": {"HSE06": ["0.07: up, filled, 63% on Se, 35% on In", "0.13 (×2): up, filled, 58% on Se, 34% on In, 8% on Rh", "0.23: up, filled, 59% on Se, 32% on In, 9% on Rh", "0.30: up, filled, 57% on Se, 32% on In, 11% on Rh", "0.82: up, filled, 53% on Se, 37% on Rh, 11% on In", "0.95: up, filled, 44% on Se, 43% on Rh, 13% on In", "1.45: up, filled, 48% on Se, 28% on In, 24% on Rh", "0.10: down, filled, 62% on Se, 36% on In", "0.19 (×2): down, filled, 60% on Se, 34% on In, 6% on Rh", "0.50 (×2): down, filled, 49% on Rh, 34% on Se, 18% on In", "1.34: down, filled, 46% on Rh, 37% on Se, 17% on In"], "r²SCAN+rVV10 with spin–orbit coupling": ["0.03 (×2): filled", "0.08 (×2): filled", "0.15 (×2): filled", "0.33 (×2): filled", "0.58 (×2): filled", "0.75 (×2): filled", "1.12 (×2): filled", "1.28 (×2): filled"]}, "charge_correction_eV": 2.73, "nearest_atoms": ["Rh 0.00 0.00 1.66", "In 0.33 0.19 -0.95", "Se 2.17 -0.95 2.62", "Se 0.26 2.35 2.62", "Se -1.90 -1.10 2.96", "In -3.66 0.10 1.48", "In -1.74 -3.22 1.48", "In 2.19 3.56 1.39", "In 4.18 0.11 1.39", "In -1.68 3.57 1.42", "In 2.25 -3.24 1.42"], "next_states_found": [{"higher_by_eV": {"HSE06": 0.05}, "net_spin_μB": 0, "structure": "One Rh lies 0.28 Å outwards and 0.44 Å sideways from a site of In, with 3 Se at 2.38, 2.48 and 2.64 Å and 2 In at 2.56 and 2.68 Å. Of the host's atoms, these have drawn apart: In–Se from 2.65 to 3.42 Å. The sheet bends by 0.2 Å across the cell."}]}], "lowest_neutral_shapes_of_the_search": [{"method": "r²SCAN+rVV10, roughly, in the small cell", "above_the_lowest_eV": 0.0, "net_spin_μB": 0, "structure": "One Rh lies 0.35 Å outwards and 0.38 Å sideways from a site of In, with 3 Se at 2.36 and 2.38 (×2) Å and 1 In at 2.61 Å."}, {"method": "r²SCAN+rVV10, roughly, in the small cell", "above_the_lowest_eV": 0.03, "net_spin_μB": 2, "structure": "One Rh lies 0.17 Å outwards and 0.06 Å sideways from a site of In, with 3 Se at 2.43 Å and 1 In at 2.63 Å."}, {"method": "r²SCAN+rVV10, roughly, in the small cell", "above_the_lowest_eV": 0.18, "net_spin_μB": 0, "structure": "One In lies 1.39 Å inwards and 1.20 Å sideways from a site of In, with 1 Rh at 2.44 Å and 2 Se at 2.57 Å. From it, that site's other neighbours are 2 Se at 3.39 and 3.48 Å. One Rh lies 1.39 Å inwards and 1.24 Å sideways from a site of In, with 5 In at 2.44, 3.34 (×2) and 3.40 (×2) Å and 4 Se at 2.56 Å. Around a taken site of In, Se–Se has closed from 4.01 to 3.22 Å. A site of In is empty, and around it Se–Se is 3.22, 3.78 and 3.90 Å, against 4.01 Å in the perfect sheet. Those two sites are 2.78 Å apart, one above the other."}], "run_times": ["r²SCAN+rVV10 single point in our DFT code (36 atoms): 12 s on 4 vCPUs (AMD EPYC).", "r²SCAN+rVV10 rough relaxations of the search, up to eight in turn, in our DFT code, 23 runs (36 atoms): 68 to 1,693 s each on 4 vCPUs (AMD EPYC 9755).", "relaxations with a learned potential, and not DFT (36 atoms): 5 s on one shared H100.", "r²SCAN+rVV10 single point in our DFT code, 7 runs (144 atoms): 79 to 570 s each on 16 vCPUs (AMD EPYC, AMD EPYC 9755).", "r²SCAN+rVV10 relaxation in our DFT code, 11 runs (144 atoms): 286 to 1,075 s each on 16 vCPUs (AMD EPYC 9755, Intel Xeon 6975P-C).", "HSE06 single point in our DFT code (144 atoms): 15 s on one H200.", "HSE06 relaxation in our DFT code, 20 runs (144 atoms): 17 to 65 s each on one H100.", "r²SCAN+rVV10 relaxation in our DFT code, in which at least one calculation stopped for want of memory, 3 runs (144 atoms): 595 to 1,000 s each on 16 vCPUs (AMD EPYC 9755).", "r²SCAN+rVV10 relaxation in our DFT code, 3 runs (144 atoms): 20 to 45 s each on one H100.", "HSE06 search for a lower electronic state in our DFT code, 9 runs (144 atoms): 61 to 180 s each on one H100.", "r²SCAN+rVV10 search for a lower electronic state in our DFT code, in which at least one calculation stopped for want of memory, 2 runs (144 atoms): 654 to 792 s each on 16 vCPUs (AMD EPYC 9755, Intel Xeon Platinum 8488C).", "r²SCAN+rVV10 search for a lower electronic state in our DFT code, 2 runs (144 atoms): 31 to 45 s each on one H100.", "screened hybrid single point in our DFT code (144 atoms): 53 s on one H200.", "screened hybrid single point with a search for a lower electronic state in our DFT code, 5 runs (144 atoms): 172 to 276 s each on one H100.", "rev-vdW-DF2 single point in our DFT code (144 atoms): 48 s on 16 vCPUs (AMD EPYC).", "rev-vdW-DF2 relaxation with a search for a lower electronic state in our DFT code, 5 runs (144 atoms): 281 to 981 s each on 16 vCPUs (AMD EPYC 9755).", "r²SCAN+rVV10 spin–orbit single point in our DFT code (144 atoms): 18 s on one H200.", "r²SCAN+rVV10 spin–orbit single point with a search for a lower electronic state in our DFT code, 5 runs (144 atoms): 30 to 71 s each on one H100.", "r²SCAN+rVV10 search for a lower electronic state in our DFT code, 6 runs (144 atoms): 909 to 2,112 s each on 16 vCPUs (AMD EPYC 9755)."]}